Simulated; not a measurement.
{"formula": "Sr3Se2I2", "space_group": "C2/m", "property": "electric field gradients and quadrupole couplings", "method": {"name": "r²SCAN+rVV10", "program": "dft", "known_error": "In our tests on 74 crystals, 83 quadrupole couplings of various elements lay typically 10% from the measured ones, and within 25% four times in five, though small ones can be far off."}, "notes": ["The gradients are for atoms at rest. Vzz is the tensor's principal value of largest size. A coupling is the size of eQVzz/h, for the isotope's tabulated quadrupole moment Q (Stone, IAEA, INDC(NDS)-0833, 2021). A site's number counts its element's sites in the structure's order.", "Spin–orbit coupling is left out, which can move the gradients at and beside I. In our tests it moved some heavy elements' by next to nothing, and Bi's in Bi₂Se₃ by over half.", "The remaining notes are on the crystal's structure and ground state.", "The gap in r²SCAN+rVV10 is typically 20 to 30% too narrow, by our tests.", "With spin–orbit coupling a gap in r²SCAN+rVV10 is usually too narrow, so it needn't be nearer the real one than the gap without."], "structure": {"cell": {"a": 14.841, "b": 4.422, "c": 8.124, "beta": 98.16}, "sites": [["Sr", "2a", 0, 0, 0], ["Sr", "4i", 0.2373, 0, 0.7697], ["Se", "4i", 0.3713, 0, 0.0935], ["I", "4i", 0.1249, 0, 0.3813]], "relaxed_in": "r²SCAN+rVV10", "starting_structure": "a calculated one from the Alexandria database"}, "values": {"sites": {"Sr1": {"Vzz_1e21_V_per_m2": 6.86, "asymmetry": 0.11, "isotope": "87Sr", "quadrupole_coupling_size_MHz": 50.6, "highest_NQR_line_MHz": 8.43}, "Sr2": {"Vzz_1e21_V_per_m2": 0.48, "asymmetry": 0.08, "isotope": "87Sr", "quadrupole_coupling_size_MHz": 3.56, "highest_NQR_line_MHz": 0.593}, "Se": {"Vzz_1e21_V_per_m2": -1.1, "asymmetry": 0.22}, "I": {"Vzz_1e21_V_per_m2": 7.61, "asymmetry": 0.66, "Vzz_axis": "towards a neighbouring Sr", "isotope": "127I", "quadrupole_coupling_size_MHz": 127, "highest_NQR_line_MHz": 35.4}}}, "ground_state": {"method": "r²SCAN+rVV10", "program": "dft", "energy_above_hull_meV_per_atom": 61, "magnetic_order": "none"}, "notes_on_the_results": {"notes": ["By Löwdin's projections, I's p orbital along the axis of Vzz holds 1.75 electrons, and the two across it 1.79 each on average. These counts move charge from anions to cations, so they compare only between sites with like neighbours, and to about 0.03 electron. In our tests an imbalance of under 0.2 electron followed the gradient poorly."]}, "run_times": {"this_property": ["r²SCAN+rVV10 single point with electric field gradients (7 atoms, 162 k-points): 35 s on 4 vCPUs (Intel Xeon).", "r²SCAN+rVV10 single point (7 atoms, 162 k-points): 47 s on 4 vCPUs (Intel Xeon).", "Together these used 5.5 vCPU-minutes."]}}